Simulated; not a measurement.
{"material": "amorphous Si₇₃H₂₇ at 2.068 g/cm³", "nominal_atomic_percent": {"H": 27.0, "Si": 73.0}, "how_its_cells_were_made": "Learned potentials (NEPs) cooled 6 melts of about 126 atoms (starting temperature 2000 to 2400 K) at 4.5 to 21 K/ps, at the stated density. Of several coolings of each, the amorphous one of lowest energy was annealed by the learned potential PET-MAD. The amorphous ones were 6 from NEP89. VASP, in r²SCAN+rVV10 without spin, then relaxed each glass's atoms at 0 K. Springs hindered gas molecules from forming while it was hot. The density is an input. So fast a quench leaves far more dangling bonds than a real film has, and the composition may really crystallise or unmix.", "cell": "Number 6 of 6. One cell's values scatter about the glass's.", "atoms_in_the_cell": {"H": 34, "Si": 92}, "structure": {"method": "A learned potential's quench, last relaxed in r²SCAN+rVV10 by our DFT code.", "cubic_cell_side_angstrom": 12.81, "positions_angstrom": {"H": [[0.26, 1.48, 10.93], [7.48, 6.52, 6.71], [12.39, 4.39, 7.6], [11.23, 0.12, 6.6], [12.55, 3.54, 5.71], [5.38, 11.5, 8.07], [0.85, 9.77, 7.19], [1.56, 4.11, 6.81], [1.04, 9.57, 4.95], [0.83, 11.47, 12.65], [3.01, 11.63, 8.17], [8.42, 12.61, 3.3], [5.06, 6.16, 8.55], [0.83, 1.82, 7.08], [6.24, 0.49, 6.84], [2.14, 3.36, 8.89], [9.74, 6.93, 3.37], [12.58, 8.75, 2.78], [10.63, 0.19, 4.27], [2.04, 6.41, 4.94], [10.88, 5.25, 5.47], [1.5, 7.69, 6.1], [3.39, 8.74, 6.11], [1.88, 10.95, 9.71], [3.09, 5.35, 7.52], [6.7, 9.65, 8.81], [10.21, 11.31, 2.61], [0.07, 7.04, 3.89], [2.24, 11.99, 6.5], [0.3, 12.72, 9.3], [12.1, 9.35, 5.33], [11.14, 1.88, 7.83], [4.12, 0.92, 7.92], [8.35, 10.28, 2.84]], "Si": [[6.57, 1.32, 10.26], [5.73, 3.49, 7.23], [5.37, 11.96, 1.85], [6.09, 3.42, 9.52], [8.67, 2.89, 0.22], [11.06, 7.39, 0.52], [9.04, 4.06, 2.21], [11.04, 5.31, 12.23], [9.31, 8.7, 12.6], [12.71, 10.93, 0.88], [6.96, 12.16, 6.18], [0.09, 8.68, 1.32], [9.52, 8.33, 6.25], [6.89, 6.03, 0.41], [7.87, 10.3, 9.51], [4.56, 5.47, 7.33], [5.13, 3.3, 2.28], [9.7, 2.18, 7.58], [4.19, 11.15, 8.91], [11.39, 5.34, 8.17], [5.32, 10.0, 3.32], [3.78, 12.22, 12.81], [8.6, 11.75, 7.85], [7.76, 4.09, 6.07], [3.25, 6.44, 4.08], [10.2, 0.41, 10.7], [6.75, 1.6, 12.57], [1.86, 2.7, 6.46], [1.08, 2.44, 11.73], [1.46, 5.03, 1.51], [4.84, 12.53, 10.66], [4.06, 1.91, 6.81], [11.82, 11.99, 9.48], [11.43, 7.53, 7.41], [12.01, 6.12, 10.31], [10.49, 1.48, 12.81], [3.34, 8.64, 3.06], [11.03, 11.65, 3.8], [0.45, 11.78, 2.96], [12.62, 3.78, 0.4], [2.12, 2.45, 4.14], [11.78, 4.32, 4.72], [5.44, 7.66, 10.47], [6.58, 11.12, 11.25], [2.07, 7.92, 9.21], [2.38, 8.44, 0.98], [6.87, 4.84, 2.45], [7.62, 0.55, 4.3], [10.86, 10.13, 5.59], [10.89, 11.67, 7.34], [8.68, 4.91, 11.94], [3.16, 11.72, 5.36], [7.39, 7.94, 7.26], [4.2, 8.76, 8.84], [7.46, 7.08, 9.45], [5.61, 1.12, 3.2], [7.17, 12.22, 0.37], [3.11, 4.29, 3.03], [0.81, 8.28, 7.27], [3.23, 9.99, 12.35], [2.23, 3.89, 10.29], [4.89, 8.65, 6.57], [2.6, 6.41, 12.74], [7.2, 8.33, 0.76], [10.74, 10.54, 12.61], [12.67, 5.76, 3.15], [1.93, 10.29, 4.02], [5.24, 10.69, 5.58], [4.82, 5.97, 11.98], [7.92, 4.84, 9.75], [5.07, 6.65, 5.43], [8.55, 7.5, 4.31], [1.1, 1.17, 2.44], [7.03, 5.77, 4.58], [10.5, 5.96, 2.18], [11.84, 2.09, 1.82], [4.61, 2.54, 0.16], [3.86, 1.0, 4.68], [10.42, 2.84, 3.61], [9.05, 8.46, 10.33], [12.11, 10.04, 10.71], [9.39, 12.33, 12.76], [2.52, 1.32, 0.46], [1.64, 9.77, 10.59], [7.45, 9.1, 2.93], [8.95, 2.17, 5.31], [5.54, 9.27, 12.12], [8.56, 0.87, 9.13], [11.2, 8.21, 9.63], [4.43, 3.9, 11.05], [9.26, 4.41, 7.92], [1.54, 6.11, 10.6]]}}, "density": {"method": "It's an input.", "g_per_cm3": 2.07}, "pressure": {"method": "The static pressure at that density, in r²SCAN+rVV10 by our DFT code.", "known_error": "It was within 1.5 GPa of VASP's in 19 films. It depends on the quench, and isn't a prediction of a deposited film's stress.", "gpa": 2.3}, "thermal_conductivity": {"method": "Calculated by the harmonic theory of Allen and Feldman, in r²SCAN+rVV10 without spin, by our plane-wave PAW DFT code. That relaxed the cell's atoms again at its volume, to 0.003 eV/Å, and found its force constants by perturbation theory, at 500 eV and the k-point (¼, ¼, ¼). They were interpolated to 4×4×4 wavevectors, with the long-ranged forces of the Born charges. A mode's diffusivity sums its couplings to the others by the heat flux, and we gave that sum's delta function a Gaussian's standard deviation of 1.1 meV, which is four spacings of the lower half of the modes. The modes have Bose–Einstein statistics, and the structure is frozen at every temperature. Anharmonicity, the long free paths of sound waves, any electrons' heat and a film's interfaces are left out.", "known_error": "It failed its check, and can read far too low. For 17 films of silicon nitride, silicon and carbon at room temperature, it gave a median 0.7 of the measured value, and 0.4 to 1.0 for eight in ten. It told them apart no better than one constant does. Hydrogenated silicon came out at a third of the measured value, and a bulk diamond-like carbon at under a tenth. Three carbon films read 0.8 to 1.5 at room temperature, and 0.4 to 0.9 at 100 K.", "cautions": ["Some of these results are doubtful; see the notes after them."], "at_300_k_w_per_m_k": 0.599, "along_x_y_and_z_at_300_k_w_per_m_k": [0.644, 0.589, 0.563], "by_temperature_w_per_m_k": {"100 K": 0.36, "150 K": 0.468, "200 K": 0.533, "250 K": 0.573, "300 K": 0.599, "400 K": 0.628, "500 K": 0.644, "600 K": 0.653}, "notes_on_the_results": {"cautions": ["In this cell, halving or doubling the Gaussian changes the value at 100 K by 10%."]}}, "dielectric_response": {"method": "Perturbation theory in r²SCAN+rVV10 by our DFT code, on a shifted 2×2×2 mesh, with the ions' part from the harmonic modes at Γ. One soft mode can dominate that part in a cell.", "known_error": "These weren't checked against measurements, and defect levels in a quenched cell's gap can inflate them. In 16 cells the electronic constant was a median 7% above that of a method in VASP, and the static one 11%.", "electronic_dielectric_constant": 11.7, "static_dielectric_constant": 13.0, "mean_born_charges_e": {"H": -0.65, "Si": 0.24}}, "run_times": ["r²SCAN+rVV10 relaxation, perturbation theory with a field and Allen–Feldman sums in our DFT code (126 atoms): 2,190 s on 16 vCPUs (AMD EPYC)."]}